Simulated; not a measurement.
{"material": "amorphous Ga₀.₈Ta₀.₂O₁.₇ on GaN", "family": "amorphous insulators on GaN and silicon carbide", "design": {"channel": "GaN", "host": "Ga", "guest": "Ta", "share": 0.2, "nitrogen": 0}, "what": "one cell of amorphous Ga₀.₈Ta₀.₂O₁.₇", "formula": "Ga35Ta9O75", "method": "Quenched from the melt with the learned potential PET-MAD, which also gave the vibrations, and relaxed with its cell in r²SCAN (our DFT code). The gap with vibrations is from one snapshot, so its difference from the gap at rest is noisy. A gap is at Γ. It passes over one filled level for every 20 anions, and up to as many empty ones that are spread over fewer than ten atoms. The optical permittivity is from r²SCAN in VASP.", "check_against_measurements": {"summary": "Barriers for holes were compared with 18 photoemission values from three groups, mostly of simple oxides on GaN. A change of insulator within one group's values was 0.63 eV off, against 1.03 eV for predicting no change, but among the metal oxides alone it was hardly better than predicting no change. Barriers for electrons failed the same check (1.6 eV off, no better than no change), and oxynitrides, the interface's own dipole and the other properties are unchecked.", "properties": {"barrier for holes": {"bar": "missed, with an error in a change of 0.63 eV, where 0.5 was allowed and predicting no change gives 1.03", "least_change_taken_as_resolved": "0.65 eV"}}, "failed": {"barrier for electrons": "an error in a change of 1.63 eV, against a bar of 0.50 and 1.60 for predicting no change"}}, "known_limit": "Against 12 measured cases on GaN and SiC, ten of this method's conduction edges were within about 0.8 eV, as often high as low. MgO's was about 3 eV too low, and that of an oxide of Al and Ti 1.5 eV too high. So a change in the barrier for electrons between insulators was no better than predicting none.", "caveats": ["By our own rule, a cell is partly crystallised if its cations' strongest Bragg peak is over half a perfect crystal's. Glassy ones have 0.15 to 0.4 of it, and some lie between.", "The hybrid's gaps of these glasses can miss those of real films by about 2 eV either way. Silica's is 9.9 eV against a measured 8.9 (Afanas'ev and Stesmans, 2000), and MgO's barriers on GaN are 2.3 eV for holes and 0.1 for electrons, against a measured 1.2 and 2.8 (Supardan and colleagues, 2019)."], "quench_ps": 15.6, "partly_crystallised": false, "density_g_cm3": 5.498, "optical_permittivity_zz": 3.322, "gap_ev": {"r2scan": 3.573, "hse06": 4.716, "dielectric_dependent_pbe0": 5.976, "dielectric_dependent_pbe0_with_vibrations": 5.611}, "cations": {"Ga": {"anions_around": 4.457, "median_bond_angstrom": 1.89}, "Ta": {"anions_around": 5.556, "median_bond_angstrom": 1.973}}, "largest_force_left_ev_angstrom": 0.027, "structure_from_learned_potential": {"lattice_angstrom": [[11.721, 0.0, 0.0], [0.0, 11.721, 0.0], [0.0, 0.0, 11.721]], "sites_fractional": [["O", 0.7758, 0.2668, 0.2125], ["Ga", 0.9274, 0.4153, 0.9038], ["Ta", 0.8175, 0.4171, 0.1867], ["Ga", 0.9873, 0.1044, 0.2596], ["Ta", 0.2914, 0.8276, 0.8439], ["O", 0.9071, 0.3828, 0.7463], ["O", 0.8919, 0.7348, 0.97], ["O", 0.3879, 0.935, 0.8989], ["O", 0.8114, 0.4426, 0.0025], ["Ga", 0.7916, 0.9602, 0.131], ["O", 0.3563, 0.0535, 0.2738], ["Ga", 0.5955, 0.0453, 0.4629], ["O", 0.6025, 0.0799, 0.8613], ["O", 0.3563, 0.8577, 0.6731], ["Ga", 0.3243, 0.3855, 0.2309], ["Ga", 0.5961, 0.7713, 0.2263], ["O", 0.1867, 0.8084, 0.9828], ["Ga", 0.3204, 0.4058, 0.501], ["O", 0.3734, 0.3096, 0.6124], ["Ga", 0.1166, 0.0058, 0.4419], ["O", 0.0322, 0.2528, 0.321], ["O", 0.9622, 0.8772, 0.1423], ["O", 0.0124, 0.1775, 0.1158], ["O", 0.4877, 0.5113, 0.5021], ["O", 0.7387, 0.8153, 0.1631], ["O", 0.0679, 0.6768, 0.1221], ["Ga", 0.0822, 0.2592, 0.472], ["O", 0.2494, 0.9233, 0.4503], ["Ta", 0.1214, 0.6449, 0.9581], ["O", 0.1526, 0.3927, 0.5132], ["O", 0.488, 0.8863, 0.2286], ["O", 0.3918, 0.7687, 0.4314], ["Ga", 0.3383, 0.1519, 0.3974], ["O", 0.6624, 0.4822, 0.1489], ["O", 0.8355, 0.0403, 0.0043], ["O", 0.039, 0.5942, 0.3646], ["O", 0.9672, 0.0745, 0.4193], ["O", 0.0123, 0.5486, 0.9027], ["Ga", 0.5218, 0.5345, 0.2008], ["Ta", 0.3179, 0.2759, 0.7554], ["O", 0.2032, 0.6757, 0.8149], ["O", 0.8161, 0.2301, 0.919], ["Ta", 0.8843, 0.0694, 0.5624], ["Ga", 0.3499, 0.8909, 0.3197], ["Ga", 0.7412, 0.5777, 0.0372], ["O", 0.7179, 0.8635, 0.802], ["Ga", 0.8878, 0.5713, 0.4285], ["Ga", 0.6836, 0.0013, 0.7426], ["Ta", 0.7328, 0.8099, 0.4858], ["O", 0.4448, 0.4012, 0.1313], ["O", 0.2622, 0.1466, 0.9106], ["O", 0.1776, 0.4406, 0.2337], ["O", 0.1801, 0.0087, 0.0689], ["Ga", 0.1198, 0.558, 0.5023], ["O", 0.5251, 0.6715, 0.1144], ["O", 0.8272, 0.7151, 0.4032], ["Ga", 0.735, 0.1487, 0.3051], ["Ga", 0.1573, 0.0763, 0.817], ["O", 0.2419, 0.2565, 0.1552], ["O", 0.7471, 0.1193, 0.4675], ["O", 0.1681, 0.2132, 0.7211], ["O", 0.7992, 0.6036, 0.7582], ["Ga", 0.8592, 0.5019, 0.6589], ["Ga", 0.2822, 0.7982, 0.5418], ["O", 0.0367, 0.9758, 0.586], ["Ga", 0.4925, 0.3618, 0.9893], ["Ga", 0.4338, 0.0946, 0.8956], ["O", 0.6421, 0.713, 0.5703], ["O", 0.0996, 0.9881, 0.2762], ["O", 0.7625, 0.5063, 0.532], ["O", 0.5814, 0.1211, 0.3167], ["O", 0.6494, 0.0464, 0.1099], ["O", 0.8397, 0.4558, 0.335], ["Ta", 0.8206, 0.7447, 0.8277], ["O", 0.9491, 0.7921, 0.7492], ["Ga", 0.0703, 0.55, 0.2189], ["Ga", 0.0068, 0.2514, 0.7498], ["O", 0.678, 0.6733, 0.9352], ["O", 0.8387, 0.0451, 0.2524], ["O", 0.6432, 0.9036, 0.3956], ["O", 0.6156, 0.2741, 0.0214], ["O", 0.4058, 0.7009, 0.8698], ["Ga", 0.4274, 0.9984, 0.6358], ["O", 0.584, 0.6452, 0.3327], ["Ga", 0.5263, 0.6559, 0.9586], ["Ga", 0.332, 0.5505, 0.8701], ["O", 0.4382, 0.0699, 0.4935], ["Ga", 0.0657, 0.8455, 0.667], ["O", 0.0043, 0.0986, 0.829], ["Ga", 0.0913, 0.3079, 0.1824], ["O", 0.976, 0.2133, 0.5919], ["O", 0.03, 0.298, 0.9093], ["O", 0.4306, 0.1044, 0.0597], ["O", 0.5867, 0.9839, 0.6201], ["Ga", 0.9524, 0.1591, 0.9694], ["O", 0.9739, 0.5571, 0.5658], ["O", 0.2781, 0.5632, 0.4962], ["Ga", 0.5055, 0.0444, 0.1916], ["O", 0.8008, 0.0929, 0.6985], ["O", 0.2836, 0.4266, 0.7919], ["O", 0.1941, 0.1456, 0.4643], ["O", 0.4371, 0.2682, 0.8752], ["Ta", 0.1299, 0.8819, 0.1442], ["O", 0.4814, 0.5054, 0.9209], ["O", 0.3867, 0.5342, 0.2805], ["Ga", 0.6268, 0.5716, 0.4993], ["O", 0.1686, 0.9227, 0.7759], ["O", 0.387, 0.1068, 0.7383], ["Ga", 0.2749, 0.1311, 0.0736], ["O", 0.2436, 0.8154, 0.2297], ["O", 0.1443, 0.7387, 0.5807], ["O", 0.838, 0.6032, 0.1627], ["Ga", 0.8909, 0.7415, 0.1288], ["O", 0.9823, 0.426, 0.1499], ["Ta", 0.6952, 0.1471, 0.9792], ["Ga", 0.4113, 0.6158, 0.4097], ["O", 0.3517, 0.3103, 0.3731], ["O", 0.823, 0.9108, 0.5668], ["O", 0.2388, 0.5519, 0.0018]]}, "structure_after_r2scan": {"lattice_angstrom": [[11.859, -0.274, 0.066], [-0.274, 11.433, -0.055], [0.066, -0.055, 11.744]], "sites_fractional": [["O", 0.7749, 0.281, 0.2221], ["Ga", 0.9321, 0.4071, 0.9069], ["Ta", 0.8186, 0.4357, 0.1986], ["Ga", 0.9895, 0.0976, 0.2623], ["Ta", 0.2958, 0.8231, 0.8339], ["O", 0.9253, 0.3792, 0.7482], ["O", 0.8648, 0.7225, 0.9771], ["O", 0.3928, 0.9349, 0.8932], ["O", 0.8272, 0.4447, 0.0147], ["Ga", 0.7731, 0.9818, 0.1283], ["O", 0.3546, 0.0636, 0.2768], ["Ga", 0.5922, 0.045, 0.4619], ["O", 0.6037, 0.0807, 0.8537], ["O", 0.3505, 0.8418, 0.6657], ["Ga", 0.3261, 0.3883, 0.2335], ["Ga", 0.5859, 0.7898, 0.2176], ["O", 0.1903, 0.8079, 0.9733], ["Ga", 0.3233, 0.4267, 0.5031], ["O", 0.3685, 0.3132, 0.6039], ["Ga", 0.1136, 0.993, 0.4432], ["O", 0.0378, 0.25, 0.3297], ["O", 0.9693, 0.8849, 0.1334], ["O", 0.0099, 0.1798, 0.1214], ["O", 0.4796, 0.5176, 0.5099], ["O", 0.7291, 0.8296, 0.155], ["O", 0.0833, 0.6837, 0.1215], ["Ga", 0.0868, 0.2563, 0.48], ["O", 0.2385, 0.9028, 0.4511], ["Ta", 0.1309, 0.639, 0.9629], ["O", 0.1552, 0.4009, 0.5187], ["O", 0.4811, 0.9004, 0.2196], ["O", 0.4011, 0.7787, 0.4277], ["Ga", 0.3365, 0.1585, 0.4052], ["O", 0.6687, 0.4951, 0.146], ["O", 0.8281, 0.0452, 0.998], ["O", 0.055, 0.6114, 0.3694], ["O", 0.966, 0.0575, 0.4176], ["O", 0.0104, 0.5532, 0.9076], ["Ga", 0.5241, 0.5292, 0.1794], ["Ta", 0.3185, 0.2691, 0.7469], ["O", 0.2133, 0.6626, 0.8145], ["O", 0.826, 0.239, 0.9157], ["Ta", 0.8782, 0.053, 0.5581], ["Ga", 0.3473, 0.8969, 0.3218], ["Ga", 0.7606, 0.5843, 0.0283], ["O", 0.7075, 0.8517, 0.7946], ["Ga", 0.9044, 0.5949, 0.4134], ["Ga", 0.6777, 0.9923, 0.7356], ["Ta", 0.7143, 0.7888, 0.4604], ["O", 0.4444, 0.3924, 0.1272], ["O", 0.2649, 0.1485, 0.9072], ["O", 0.1867, 0.4513, 0.2392], ["O", 0.1801, 0.0113, 0.0637], ["Ga", 0.1152, 0.5638, 0.5159], ["O", 0.5234, 0.6771, 0.1107], ["O", 0.8394, 0.7326, 0.3858], ["Ga", 0.7383, 0.1591, 0.3147], ["Ga", 0.1549, 0.0701, 0.8229], ["O", 0.2379, 0.2616, 0.157], ["O", 0.749, 0.1195, 0.4704], ["O", 0.1679, 0.2035, 0.719], ["O", 0.806, 0.5994, 0.7466], ["Ga", 0.8526, 0.4776, 0.6568], ["Ga", 0.2777, 0.7661, 0.5322], ["O", 0.0265, 0.96, 0.583], ["Ga", 0.4902, 0.357, 0.9816], ["Ga", 0.4341, 0.0964, 0.889], ["O", 0.6549, 0.6812, 0.5667], ["O", 0.1037, 0.9851, 0.2755], ["O", 0.7195, 0.4233, 0.5947], ["O", 0.5844, 0.1298, 0.3191], ["O", 0.6422, 0.0662, 0.1037], ["O", 0.8182, 0.4761, 0.3526], ["Ta", 0.813, 0.7399, 0.8243], ["O", 0.9482, 0.8006, 0.7663], ["Ga", 0.0861, 0.5629, 0.2247], ["Ga", 0.011, 0.2419, 0.7503], ["O", 0.6741, 0.6515, 0.922], ["O", 0.8342, 0.0542, 0.2509], ["O", 0.6371, 0.908, 0.3907], ["O", 0.6227, 0.2895, 0.0036], ["O", 0.4107, 0.7028, 0.8685], ["Ga", 0.4201, 0.9894, 0.628], ["O", 0.601, 0.6875, 0.339], ["Ga", 0.5277, 0.6581, 0.9547], ["Ga", 0.3314, 0.5478, 0.8702], ["O", 0.4343, 0.0665, 0.4895], ["Ga", 0.0635, 0.8394, 0.6723], ["O", 0.0043, 0.0896, 0.8346], ["Ga", 0.091, 0.313, 0.192], ["O", 0.978, 0.2039, 0.5924], ["O", 0.039, 0.2962, 0.9126], ["O", 0.4294, 0.1189, 0.0568], ["O", 0.5775, 0.9814, 0.6175], ["Ga", 0.9552, 0.1584, 0.9732], ["O", 0.9546, 0.5468, 0.5537], ["O", 0.2759, 0.5882, 0.5027], ["Ga", 0.5001, 0.0627, 0.1915], ["O", 0.8047, 0.08, 0.6994], ["O", 0.2854, 0.4195, 0.7908], ["O", 0.1929, 0.1394, 0.4694], ["O", 0.4438, 0.266, 0.861], ["Ta", 0.1339, 0.8796, 0.1423], ["O", 0.4746, 0.5041, 0.923], ["O", 0.4125, 0.5362, 0.2865], ["Ga", 0.6196, 0.5242, 0.565], ["O", 0.1731, 0.9187, 0.7709], ["O", 0.3837, 0.1013, 0.7304], ["Ga", 0.275, 0.1394, 0.0697], ["O", 0.2482, 0.818, 0.2245], ["O", 0.1319, 0.724, 0.5893], ["O", 0.8473, 0.6153, 0.1713], ["Ga", 0.8738, 0.7627, 0.1335], ["O", 0.9845, 0.4356, 0.1762], ["Ta", 0.6961, 0.1576, 0.9674], ["Ga", 0.4574, 0.6351, 0.4028], ["O", 0.3475, 0.3199, 0.3769], ["O", 0.7992, 0.8982, 0.5516], ["O", 0.2406, 0.541, 0.0043]]}, "run_times": ["r²SCAN and HSE06 on the channel's crystal in our DFT code (4 atoms): 11 s on 16 vCPUs (Intel Xeon).", "melt, quench and vibrations of the glass with PET-MAD, 6 runs (119 atoms): 1,304 to 4,100 s each on 4 vCPUs (AMD EPYC, Intel Xeon).", "r²SCAN relaxation of the glass in our DFT code, 6 runs (119 atoms): 457 to 924 s each on 16 vCPUs (AMD EPYC, Intel Xeon).", "levels of the glass in our DFT code, once with HSE06 and twice with dielectric-dependent PBE0, 6 runs (119 atoms): 410 to 1,255 s each on 16 vCPUs (AMD EPYC, Intel Xeon).", "melt and quench of the insulator on the channel with PET-MAD, 10 runs (296 atoms): 1,293 to 9,352 s each on 16 vCPUs (AMD EPYC).", "r²SCAN relaxation of the stack in our DFT code, 10 runs (386 atoms): 459 to 924 s each on 16 vCPUs (Intel Xeon)."]}